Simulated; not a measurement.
{"formula": "GdCoSi", "space_group": "P4/nmm", "property": "altermagnetism and spin splitting", "method": {"name": "r²SCAN", "program": "dft", "known_error": "Its classing of a given order agreed with a second analysis for all 137 antiferromagnets in our tests, so it is as sure as the calculated order and structure."}, "notes": ["The remaining notes are on the crystal's structure and ground state.", "r²SCAN can choose the wrong magnetic order in a metal."], "structure": {"origin_choice": 2, "cell": {"a": 3.897, "c": 6.926}, "sites": [["Gd", "2c", 0.25, 0.25, 0.3276], ["Co", "2a", 0.75, 0.25, 0], ["Si", "2c", 0.25, 0.25, 0.8231]], "relaxed_in": "r²SCAN", "starting_structure": "a calculated one from the Materials Project"}, "values": {"is_altermagnet": false, "largest_spin_moment_within_a_sphere_μB": 7.21}, "ground_state": {"method": "r²SCAN", "program": "dft", "energy_above_hull_meV_per_atom": 0, "magnetic_order": "antiferromagnetic"}, "notes_on_the_results": {"notes": ["In the calculated order, spins are parallel out to 3.90 Å, and opposed in all of the Gd–Gd pairs at 5.31 Å and in none at 5.51 Å. The real crystal's pattern can be another.", "It isn't an altermagnet, since a translation takes one spin's atoms to the other's, which makes the two spins' bands the same at every k-point. None of the orders that were searched is one."]}}